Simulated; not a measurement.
{"formula": "CuAsO4", "space_group": "C2/m", "property": "point defect", "of": {"defect": "N on O's site", "site": ["O", "4i", 0.4394, 0, 0.1384]}, "method": {"name": "r²SCAN+rVV10 supercell at one k-point, searched from several starting structures in PBEsol, corrected for its size, and set against HSE06's band edges", "program": "VASP 6.6.1, with our DFT code for the band edges and the permittivity, and pydefect 0.10.1 for the correction", "known_error": "Twenty-four acceptors' levels were 0.26 eV from measured ones on average, and mostly too deep; formation energies were 0.5 eV off for Schottky and Frenkel pairs, nearly all in halides, and a like calculation of neutral oxygen vacancies was 0.8 eV off."}, "notes": ["Charges from +3 to −1 were calculated, in a supercell of 72 atoms whose images lie 9.6 Å apart. There, at one mean-value k-point, away from Γ, VASP relaxed 17 defect structures with PBEsol, and then, with r²SCAN+rVV10, the best at each charge that the defect held. A relaxation stops, often at its first step in the second functional, once it is predicted to gain under 4 meV more in the first or 8 meV in the second, and that gain is counted. One that runs out of steps may have up to 50 meV left. The size correction (after Kumagai and Oba) uses a static permittivity of 4.5 to 18.0 by axis. Of two sites it is on the one that is lowest at a charge of −1, by 1.06 eV in PBEsol. Its other charges were started only there, and on another site its levels may differ.", "Each charge's spin was chosen at a k-point that splits degenerate levels, and in PBEsol unless another came close there, so a higher one may be the true one. Only the nearest neighbours are listed, so longer bonds may be left out.", "The remaining notes are on the crystal's structure and ground state.", "In our tests on oxides and fluorides of Cu or Ag that is beyond divalent, the gap in r²SCAN+rVV10 was typically 45 to 65% narrower than HSE06's, which may itself be too wide."], "caution": "Some of these results are doubtful; see the notes after them.", "values": {"host_band_gap_eV": 2.15, "stable_charges": [2, 1, 0], "further_charges_may_be_stable": true, "transition_levels": [{"charges": "+2/+1", "above_valence_band_eV": 1.25, "below_conduction_band_eV": 0.9}, {"charges": "+1/0", "above_valence_band_eV": null, "below_conduction_band_eV": null}], "formation_energy_with_fermi_level_at_valence_band_top_eV": {"+2": 0.83, "+1": 2.08, "0": null, "-1": 6.3}, "formation_energy_with_fermi_level_in_mid_gap_eV": 2.98, "growth_for_these_energies": {"chemical_potentials_from_elements_at_0_K_eV": {"N": -1.03, "O": 0.0}, "in_equilibrium_with": ["the phases into which the crystal would decompose, in its place", "N₂ gas at 1000 K and 1 bar"]}, "unpaired_electrons": {"+2": 1, "+1": 0}}, "structure": {"cell": {"a": 9.242, "b": 2.711, "c": 5.917, "beta": 122.2}, "sites": [["Cu", "2a", 0, 0, 0], ["As", "2d", 0, 0.5, 0.5], ["O", "4i", 0.1514, 0, 0.586], ["O", "4i", 0.4394, 0, 0.1384]], "relaxed_in": "r²SCAN+rVV10", "starting_structure": "a calculated one from the Alexandria database"}, "ground_state": {"method": "r²SCAN+rVV10", "program": "our DFT code", "energy_above_hull_meV_per_atom": 95, "magnetic_order": "none"}, "notes_on_the_results": {"notes": ["Aligned by the mean electrostatic potential, HSE06's valence-band top lies 0.98 eV below r²SCAN+rVV10's, and its conduction-band bottom 0.45 eV above r²SCAN+rVV10's, whose gap is 0.72 eV with the supercell's settings. Unless it is said below, a deep level stays put while those edges move, so its depth changes by that edge's shift.", "The level (+1/0) isn't settled: at a charge of 0, not every starting structure settled in the search for a distortion that traps its electron. Whatever that state's energy, the charges +1 and −1 cross 2.11 eV above the valence-band top and 0.04 eV below the conduction-band bottom, so the donor level is at least that deep. It isn't known whether the defect can turn negative.", "At a charge of +1, it has 1 O at 1.17 Å and 2 Cu at 1.87 Å, where O had 2 Cu at 1.82 Å and 1 As at 1.90 Å (of which 1 As is now 3.28 Å away), and lies 1.3 Å off the site, and 2 Cu atoms have moved 1.2 Å off their sites. At a charge of +2, with one unpaired electron and 49% of the atoms' spin on one Cu, it has 1 O at 1.16 Å and 1 Cu at 1.85 Å, where O had 2 Cu at 1.82 Å and 1 As at 1.90 Å (of which 1 Cu is now 2.07 Å away and 1 As is now 3.30 Å away), and lies 1.4 Å off the site, and 2 Cu atoms have moved 1.1 to 1.2 Å off their sites. At a charge of +3, with two unpaired electrons and 68% of the atoms' spin on two Cu and two O, it has 1 O at 1.15 Å, where O had 2 Cu at 1.82 Å and 1 As at 1.90 Å (of which 2 Cu are now 2.04 Å away and 1 As is now 3.29 Å away), and lies 1.4 Å off the site, and 2 Cu atoms have moved 1.2 Å off their sites.", "At a charge of −1 it or the atoms near it can rearrange, but the best such structure that was found misses being stable by 0.14 eV where it comes nearest: it has 2 Cu at 1.81 Å and 1 As at 1.89 Å, where O had 2 Cu at 1.82 Å and 1 As at 1.90 Å.", "By these energies the crystal can't form from O₂ at 1000 K and 1 bar (−1.10 eV for O), so, of the growths that its competing phases allow, the one that needs the least of that gas is taken, whether or not it is the best. These energies put the crystal 90 meV per atom above its competing phases of other formulas, so it is taken as level with them, which narrows the chemical potentials' range or fixes them.", "These further numbers aren't settled. By r²SCAN+rVV10's own states, at +3, +2, +1, 0 and −1, (+1/0) lies 0.12 eV inside the conduction band.", "At a charge of +3 the last hole lies on the host, is repelled by the defect, and is bound by less than the valence-band top moves from r²SCAN to HSE06, so that charge isn't counted. Whether a charge more positive than +2 is stable isn't known, since that turns on an energy that this method can't give.", "These numbers aren't settled, and are only for information. With the Fermi level at the valence-band top, the formation energy came out at −0.04 eV at a charge of +3 and 4.00 eV or less at 0. A bound isn't a run's energy, but that of the next charge with a weakly bound carrier added. Counted from the valence-band top, the runs put the level (+3/+2) at 0.87 eV.", "No growth is in equilibrium with so unstable a crystal. Its own atoms' chemical potentials are on average 0.09 eV higher than those that are used, and one element's may be many times that, which would shift the formation energies, but not the levels.", "The remaining notes are on the crystal's structure and ground state.", "Another structure of this formula, one built by analogy with a form of AuAsO₄, in space group C2/c, lies 16 meV per atom below the crystal."]}, "run_times": {"this_property": ["Our DFT code, r²SCAN single point, 2 runs (6 atoms): 6 s (144 k-points) and 8 s (675 k-points) on 4 vCPUs (AMD EPYC).", "Our DFT code, r²SCAN single point with band energies, 3 runs (6 atoms, 400 k-points): from 7 s (bands at 33 k-points) to 16 s (bands at 498 k-points) on 4 vCPUs (AMD EPYC), summing to 31 s.", "Our DFT code, HSE06 single point with band energies (6 atoms, 240 k-points, bands at 5 k-points): 69 s on 16 vCPUs (AMD EPYC).", "Our DFT code, r²SCAN single point with band energies (6 atoms, 288 k-points, bands at 4 k-points): 8 s on 4 vCPUs (AMD EPYC).", "Our DFT code, r²SCAN DFPT Γ-point phonons, permittivity and Born charges with their ground state (6 atoms, 400 k-points, further k-points of its own for the field's response): 18 s on 16 vCPUs (AMD EPYC).", "pydefect, finite-size charge corrections, 18 runs: 2 to 4 s each on 4 vCPUs, summing to 49 s.", "Its runs, timed or not, include those on the perfect crystal, and any on an element, but not those behind its hull of competing phases."]}}